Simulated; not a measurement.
{"formula": "TlP5", "space_group": "Pmc2_1", "property": "piezoelectric response", "method": {"name": "r²SCAN, from the Berry phases and stresses of strained cells, the Born charges and the vibrations at Γ, at 0 K", "program": "dft", "known_error": "In our tests of r²SCAN on three crystals like wurtzite, d₃₃ was 2 to 20% from the measured one, and a soft crystal's coefficients, or those whose electrons' and atoms' parts largely cancel, can be much further off."}, "notes": ["The coefficients are the independent ones of one domain, in Voigt's notation, with x along a and y in the plane of a and b. e is for a held strain, and d for a free crystal. Both change sign in the inverted crystal.", "The values leave out spin–orbit coupling.", "The remaining notes are on the crystal's structure and ground state.", "The gap in r²SCAN is typically 20 to 30% too narrow, by our tests."], "caution": "Some of these results are doubtful; see the notes after them.", "structure": {"cell": {"a": 6.507, "b": 7.106, "c": 12.334}, "sites": [["Tl", "2a", 0, 0.0247, 0], ["Tl", "2b", 0.5, 0.2223, 0.3412], ["P", "2a", 0, 0.3483, 0.8313], ["P", "2a", 0, 0.3521, 0.2992], ["P", "2a", 0, 0.3877, 0.1266], ["P", "2b", 0.5, 0.1805, 0.9817], ["P", "2b", 0.5, 0.352, 0.834], ["P", "2b", 0.5, 0.3851, 0.1125], ["P", "4c", 0.2499, 0.2248, 0.7329], ["P", "4c", 0.2466, 0.4107, 0.5833]], "relaxed_in": "r²SCAN", "starting_structure": "a measured one from the Crystallography Open Database"}, "values": {"largest_longitudinal_e_C_per_m2": 0.28, "largest_longitudinal_d_pC_per_N": 7.2, "largest_shear_d_pC_per_N": 13.4, "size_of_hydrostatic_d_pC_per_N": 0.2, "largest_longitudinal_g_mV_m_per_N": 55.6, "largest_thickness_coupling_k2_percent": null, "largest_shear_thickness_coupling_k2_percent": 1.7, "largest_clamped_film_e31f_C_per_m2": 0.25, "largest_harvesting_figure_GPa": 0.5, "e_C_per_m2": {"e15": -0.03, "e24": 0.16, "e31": 0.08, "e32": 0.1, "e33": -0.28}, "d_pC_per_N": {"d15": -1.9, "d24": 12.5, "d31": 0.6, "d32": 6.5, "d33": -7.2}, "elastic_constants_GPa": {"C11": 137, "C12": 5.8, "C13": 4.9, "C22": 25.6, "C23": 9.6, "C33": 48.2, "C44": 12.8, "C55": 16.0, "C66": 3.4}}, "ground_state": {"method": "r²SCAN", "program": "dft", "energy_above_hull_meV_per_atom": 0, "magnetic_order": "none"}, "notes_on_the_results": {"notes": ["The longitudinal e is largest in size along c, at −0.28 C/m². Of that, +0.12 comes from the electrons with the atoms held, and −0.40 from the atoms' shifts, to which the vibration at 62 cm⁻¹ (52% Tl and 48% P, by kinetic energy) gives −0.21.", "The coupling k² of a plate's longitudinal thickness vibration is too unsure to count as a result, since a strain or a vibration is so soft that a small error in its stiffness would change it by more than a quarter. A shear thickness vibration's k² is up to 1.7%, with the normal along (x, y, z) = (0.00, 0.56, 0.83). Its motion is along (x, y, z) = (0.00, 0.92, −0.39), with an e of 0.17 C/m² in size and a stiffness at zero field of 12.4 GPa.", "In a film that its substrate holds in the plane, the transverse coefficient e₃₁,f, which is the charge on its faces for a stretch in the plane, is up to 0.25 C/m² in size, with the film's normal along (x, y, z) = (0.00, 0.89, 0.45). With that normal, e₃₁,f is −0.25 C/m² for a stretch along (x, y, z) = (0.00, −0.45, 0.89), against +0.01 for one across that. Of the −0.25, −0.08 comes from the electrons with the atoms held, and −0.17 from the atoms' shifts. The harvesting figure e₃₁,f²/ε is up to 0.50 GPa, with the normal along (x, y, z) = (0.00, 0.89, 0.45).", "In size, the largest longitudinal d is 7.2 pC/N, along c. The largest voltage coefficient g of a plate with electrodes on its faces, which is d over the free crystal's permittivity, both along its normal, is 55.6 mV m/N, along c. The largest shear coefficient of any cut is 13.4 pC/N in size, with the field along (x, y, z) = (0.00, 0.50, 0.86), and the shear in a plane that contains the field. The hydrostatic coefficient, which is the polarisation that an equal pressure on all sides gives, is 0.2 pC/N in size. For a field along the polar axis, in whichever sense gives the larger result, the least of the three principal strain coefficients is −6.5 pC/N.", "Those oversensitive figures came out as follows: the longitudinal k² 1.3%.", "The lowest vibration at Γ, at 11 cm⁻¹, is too near zero to tell whether the crystal would distort.", "The remaining notes are on the crystal's structure and ground state.", "Its volume ends 5% larger than in the measured structure from which it began, which is beyond the usual error."]}, "run_times": {"this_property": ["r²SCAN DFPT Γ-point phonons, permittivity and Born charges with their ground state (24 atoms, 48 k-points, further k-points of its own for the field's response): 4.2 min on 16 vCPUs (Intel Xeon).", "r²SCAN DFPT Γ-point phonons with their ground state (24 atoms, 150 k-points): 8.7 min on 16 vCPUs (Intel Xeon).", "r²SCAN single point with Berry-phase polarisation, 7 runs (24 atoms, 75 k-points): 16 to 31 s each on 16 vCPUs (Intel Xeon), summing to 2.8 min.", "Together these used 4.2 vCPU-hours."]}}